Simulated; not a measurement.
{"title": "CF₄ breaking its C–F bond, on bare Cu(111)", "sort": "an etchant's dissociation", "process": "chemical etching, by neutral molecules or atoms in a vacuum, with no ions, light or solvent", "equation": "the surface + CF₄(g) → CF₃ (on 1 Cu) + F (on 3 Cu)", "notation": "A star marks an atom that is bound to the rest of the solid, a dot a dangling bond, and (g) one molecule or atom in the gas.", "surface": "bare Cu(111).", "molecules": ["CF₄, carbon tetrafluoride"], "series": [{"series": "A molecule breaks one of its bonds on a bare surface (the surface: bare Cu(111))", "what_changes": "the etchant", "here": "CF₄"}, {"series": "A molecule breaks one of its bonds on a bare surface (the etchant: CF₄)", "what_changes": "the surface and its site", "here": "bare Cu(111)"}], "method": {"slab": "The slab was cut from the bulk crystal, with 4 atomic layers. The lowest 2 are held at the bulk's places. For this record DFT relaxed all but the 32 held atoms of the slab's 64 (Cu₆₄), in a periodic cell of 10.07 by 10.07 Å at 120° (0.88 nm²) that is 25 Å high.", "dft": "Plane-wave PAW DFT, with a cutoff of 570 eV (around which the plane waves fade out), a 4×4 mesh of k-points shifted from Γ by 0.5 and 0.5 of a step, Gaussian smearing of 0.2 eV and a dipole correction. Each gas is one molecule in a box, at the same cutoff. Structures were converged on r²SCAN+rVV10's own forces, to 0.03 eV/Å unless a doubt says otherwise, by our optimiser, in which a learned potential only chooses the next point. Each energy is then a single point with a search for lower electronic states, magnetic ones included. The values in rev-vdW-DF2 and RPBE are such single points on r²SCAN+rVV10's structures, and not those methods' own minima or saddles. RPBE has no dispersion term, so can put a state that dispersion binds, as it does a large adsorbed molecule, far too high.", "search": "Paths were searched with the potential PET-MAD (PET-MAD-S 1.6, learned from r²SCAN without spin), with D3(BJ) added. From 2 choices of reacting atoms it relaxed 108 poses with the bonds half made, tried to climb from 19 of them to saddles, and drove the bonds from 10 other starts, and found 22 paths, repeats included. The choices were of these sorts: with only F drawn to Cu; with F drawn to Cu and C to Cu. 5 of the lowest paths were then tried in DFT. The record gives one that runs downhill from the gas if there is one, and otherwise the lowest, preferring those without side reactions. Each saddle has a negative curvature in DFT, and was followed down on both sides. A lower path, or another reaction altogether, may exist. Any barrier between the gas and the path's start wasn't searched for in DFT. Beside those counts, a second search from 40 new starts, with another learned potential, offered DFT one further path. The lowest product was sought from poses of the whole gas, and then by 413 relaxations in another learned potential, with the fragments set down at random sites or as in like cases' products. DFT relaxed 4 of the forms that those searches gave. The times that are listed leave out those searches' runs on the potentials.", "zero_point_terms": "They are harmonic, from the vibrations of 6 atoms at and around the reacting bonds, with all the others held.", "warnings": "The optimiser's points go through the program's interface for dynamics, which can warn of a trajectory's energy whenever the search jumps to an unrelated structure. A real change of electronic state at a given structure shows against its single point, and is then listed as a doubt."}, "known_errors": ["This sort of step hasn't been checked against measurements. Where 17 saddles from the same search were set against experiments, mostly for small molecules on silicon and metals, r²SCAN+rVV10's energy from the gas was off by 0.38 eV on average (70% of their mean size), and too low in 16. In a related check of 14 measured bonds of H, O, Cl and I atoms to metals, r²SCAN+rVV10 overbound by a mean 12% (28% in the four with a halogen), where RPBE erred by 5%.", "In a random 44 steps with a whole barrier, a harder search from another seed moved that by a mean 0.04 eV (3%), and lowered no highest saddle by over 0.05 eV, but in two it found only a barrier 0.3 or 0.5 eV (5 or 48%) higher. Of eight with a partial or stray path, it lowered one by 1.05 eV (75% of those barriers' mean). Of 11 with no barrier, it gave a saddle in one. ", "Energies are electronic ones, extrapolated to no smearing, with no zero-point, thermal or entropy terms and no spin–orbit coupling. They hold for this slab and coverage, and the slab's size wasn't varied for this case."], "reacting_bonds": {"mechanism_searched": "One C–F bond parts. The halves were drawn towards open atoms of the surface, but are free to end anywhere, or to part further.", "site_and_mechanism": "with only F drawn to Cu", "bonds_to_break": ["F66–C65"], "pairs_that_the_search_drew_together": ["Cu49–F66"]}, "outcome": "One saddle was found on the path.", "values": [{"quantity": "barrier", "definition": "The energy of the saddle less that of the path's start.", "eV": {"r²SCAN+rVV10": 1.86, "rev-vdW-DF2": 1.82, "RPBE": 2.01}, "agreement": "The slab's 2 methods with dispersion span 0.04 eV, or 2% of r²SCAN+rVV10's value.", "zero_point_term_to_add_eV": {"r²SCAN+rVV10": -0.1}}, {"quantity": "saddle's energy from the gas", "definition": "The energy of the saddle less that of the reactants apart. It's negative where the saddle lies below the gas's level.", "eV": {"r²SCAN+rVV10": 1.66, "rev-vdW-DF2": 1.7, "RPBE": 2.14}, "agreement": "The slab's 2 methods with dispersion agree on the sign, and span 0.04 eV, or 2% of r²SCAN+rVV10's value. RPBE, without dispersion, has the same sign as r²SCAN+rVV10.", "zero_point_term_to_add_eV": {"r²SCAN+rVV10": -0.09}}, {"quantity": "reverse barrier", "definition": "The energy of the saddle less that of the path's end.", "eV": {"r²SCAN+rVV10": 1.82, "rev-vdW-DF2": 1.48, "RPBE": 1.12}, "agreement": "The slab's 2 methods with dispersion span 0.34 eV, or 19% of r²SCAN+rVV10's value.", "zero_point_term_to_add_eV": {"r²SCAN+rVV10": -0.01}}, {"quantity": "largest rise", "definition": "Each method's own largest rise from one state to a later one, between the reactants and the products, among the states that it calculated. In r²SCAN+rVV10 it's from the path's start to the saddle.", "eV": {"r²SCAN+rVV10": 1.86, "rev-vdW-DF2": 1.82, "RPBE": 2.14}, "agreement": "The slab's 2 methods with dispersion span 0.04 eV, or 2% of r²SCAN+rVV10's value.", "zero_point_term_to_add_eV": {"r²SCAN+rVV10": -0.1}}, {"quantity": "adsorption energy", "definition": "The energy of the path's start less that of the reactants apart. It's negative where the gas binds, before it reacts. Only places near the reacting sites were searched.", "eV": {"r²SCAN+rVV10": -0.2, "rev-vdW-DF2": -0.12, "RPBE": 0.13}, "agreement": "The slab's 2 methods with dispersion agree on the sign, and span 0.08 eV, or 40% of r²SCAN+rVV10's value. RPBE, without dispersion, has the opposite sign to r²SCAN+rVV10.", "zero_point_term_to_add_eV": {"r²SCAN+rVV10": 0.01}}, {"quantity": "reaction energy", "definition": "The energy of the path's end less that of the reactants apart. It's negative where the step releases energy. The product is the minimum in which this path ends, and may not be the lowest.", "eV": {"r²SCAN+rVV10": -0.16, "rev-vdW-DF2": 0.21, "RPBE": 1.01}, "agreement": "The slab's 2 methods with dispersion disagree on the sign, and span 0.37 eV, or 231% of r²SCAN+rVV10's value. RPBE, without dispersion, has the opposite sign to r²SCAN+rVV10.", "zero_point_term_to_add_eV": {"r²SCAN+rVV10": -0.08}}], "rate_constants": {"about": "log₁₀ of rates in s⁻¹ over one saddle at one site, by harmonic transition-state theory. Each takes its method's energies, and r²SCAN+rVV10's quantum vibrations of the atoms that the zero-point terms cover, with those under 50 cm⁻¹ raised to that. The spread is that of the methods with dispersion. It isn't the whole error, since tunnelling, other paths, anharmonic motion and the other atoms' entropy are left out. None is given where a barrier is too low for the theory, or from a molecule that the method binds by under 3kT. They haven't been checked against measurements, and aren't rates of growth or etching.", "tables": [{"of": "From the gas over the saddle. It's for a free site and an ideal gas at 1 Torr, and holds while adsorbed molecules mostly desorb again. None is given where they would mostly fill the site.", "rates": [{"celsius": 25, "log10_per_second": {"r²SCAN+rVV10": -23.9, "rev-vdW-DF2": -24.6, "RPBE": -32.1}, "spread_in_decades": 0.7}, {"celsius": 250, "log10_per_second": {"r²SCAN+rVV10": -11.8, "rev-vdW-DF2": -12.2, "RPBE": -16.4}, "spread_in_decades": 0.4}, {"celsius": 600, "log10_per_second": {"r²SCAN+rVV10": -5.1, "rev-vdW-DF2": -5.3, "RPBE": -7.9}, "spread_in_decades": 0.2}]}, {"of": "From the path's start over the saddle. The molecule can desorb instead, so this doesn't rank gases by how readily they react.", "rates": [{"celsius": 25, "log10_per_second": {"r²SCAN+rVV10": -17.0, "rev-vdW-DF2": -16.3, "RPBE": null}, "spread_in_decades": 0.7}, {"celsius": 250, "log10_per_second": {"r²SCAN+rVV10": -3.8, "rev-vdW-DF2": null, "RPBE": null}}]}, {"of": "Backwards from the path's end over the saddle.", "rates": [{"celsius": 25, "log10_per_second": {"r²SCAN+rVV10": -17.0, "rev-vdW-DF2": -11.4, "RPBE": -5.3}, "spread_in_decades": 5.6}, {"celsius": 250, "log10_per_second": {"r²SCAN+rVV10": -3.7, "rev-vdW-DF2": -0.5, "RPBE": 3.0}, "spread_in_decades": 3.2}, {"celsius": 600, "log10_per_second": {"r²SCAN+rVV10": 3.4, "rev-vdW-DF2": 5.4, "RPBE": 7.4}, "spread_in_decades": 2.0}]}]}, "notes": ["A separate search over sites and conformers found no product of this equation alone that lies more than 0.05 eV below this path's."], "states": {"about": "All of these are r²SCAN+rVV10's, unless a key names another method. An atom's number is its place in the cell, and a bonded neighbour is any atom within about 1.3 times the sum of the covalent radii, which at a saddle can be a mere contact. Energies count from the surface before the step, with any arriving gas far away. An imaginary wavenumber is from DFT's curvature along a direction that the optimiser's model gave, so its size is a lower limit. Atoms' moments are Hirshfeld's. Where a molecule has no bound empty level, its LUMO is a state of its box. A d band's centre is taken from 10 eV below the Fermi level to 5 eV above. The dipole is the whole cell's, and is positive where its positive end is on top.", "in_order": [{"state": "the surface before the step", "is": "a minimum", "bonded_neighbours_Å": {"Cu49": "9 Cu at 2.50 to 2.52"}, "bader_charges_e": {"Cu49": -0.03}, "work_function_eV": 4.93, "d_band_centres_from_the_fermi_level_eV": {"Cu49": -2.64}, "dipole_e_Å": 0.0}, {"state": "the arriving gas", "is": "a molecule of CF₄", "lengths_Å": {"F66–C65": 1.32}, "bonded_neighbours_Å": {"C65": "F67 1.32, F66 1.32, F69 1.32, F68 1.32", "F66": "C65 1.32"}, "bader_charges_e": {"C65": 2.66, "F66": -0.66}, "homo_lumo_gap_eV": {"r²SCAN+rVV10": 10.81}}, {"state": "the path's start", "is": "a minimum", "energy_eV": -0.2, "lengths_Å": {"F66–C65": 1.33, "Cu49–F66": 3.51}, "bonded_neighbours_Å": {"Cu49": "9 Cu at 2.50 to 2.52", "C65": "F67 1.32, F68 1.32, F69 1.33, F66 1.33", "F66": "C65 1.33"}, "bader_charges_e": {"Cu49": -0.01, "C65": 2.65, "F66": -0.68, "sum over the atoms from the gas": -0.04}, "work_function_eV": 4.81, "dipole_e_Å": 0.06}, {"state": "the saddle", "is": "a saddle", "energy_eV": 1.66, "lengths_Å": {"F66–C65": 1.99, "Cu49–F66": 2.18}, "imaginary_wavenumber_per_cm": 383, "bonded_neighbours_Å": {"Cu49": "F66 2.18, 9 Cu at 2.47 to 2.60", "C65": "F67 1.31, F68 1.31, F69 1.31", "F66": "Cu54 2.17, Cu49 2.18, Cu50 2.21"}, "bader_charges_e": {"Cu49": 0.13, "C65": 2.2, "F66": -0.67, "sum over the atoms from the gas": -0.46}, "moments_muB": {"cell": 0.53, "Cu49": 0.0, "C65": 0.35, "F66": 0.02}, "work_function_eV": 4.61, "dipole_e_Å": 0.16, "other_bonds_since_the_reactants": "Cu50–F66 and Cu54–F66 formed"}, {"state": "the path's end", "is": "a minimum", "energy_eV": -0.16, "lengths_Å": {"F66–C65": 3.26, "Cu49–F66": 2.04}, "bonded_neighbours_Å": {"Cu49": "F66 2.04, 9 Cu at 2.46 to 2.66", "C65": "F68 1.35, F67 1.36, F69 1.39, Cu53 1.98", "F66": "Cu50 2.03, Cu49 2.04, Cu54 2.05"}, "bader_charges_e": {"Cu49": 0.2, "C65": 1.56, "F66": -0.71, "sum over the atoms from the gas": -1.19}, "work_function_eV": 5.6, "dipole_e_Å": -0.32, "other_bonds_since_the_reactants": "Cu50–F66, Cu53–C65 and Cu54–F66 formed"}]}, "structures": {"about": "Positions in Å of the reacting groups and the atoms that hold them, with the vacuum along +z. The minima and saddles are r²SCAN+rVV10's. The slab is periodic in its plane, so two bonded atoms may be printed a cell apart.", "the path's start": "Cu49 -0.01 5.82 12.13; Cu50 -1.27 8.00 12.13; Cu53 2.51 5.82 12.13; Cu54 1.25 8.00 12.13; C65 1.26 6.30 15.84; F66 0.40 7.18 15.34; F67 1.29 6.41 17.15; F68 0.89 5.08 15.50; F69 2.47 6.55 15.35", "the saddle": "Cu49 -0.01 5.77 12.15; Cu50 -1.31 8.02 12.16; Cu53 2.54 5.80 12.11; Cu54 1.29 8.02 12.15; C65 0.55 6.76 15.61; F66 0.03 7.26 13.75; F67 -0.10 7.56 16.41; F68 0.20 5.51 15.75; F69 1.85 6.93 15.67", "the path's end": "Cu49 -0.02 5.74 12.17; Cu50 -1.34 8.04 12.17; Cu53 2.55 5.80 12.22; Cu54 1.30 8.05 12.17; C65 2.82 5.83 14.18; F66 -0.03 7.27 13.52; F67 2.67 7.06 14.74; F68 1.99 5.01 14.87; F69 4.10 5.44 14.56"}, "run_times": ["search for the step's paths with the learned potential PET-MAD and D3(BJ) (69 atoms): 2,760 s on 16 vCPUs (AMD EPYC).", "starts for a second search with the learned potential PET-MAD and D3(BJ) (69 atoms): 259 s on 8 vCPUs (AMD EPYC).", "searches for saddles and their ends with a learned potential, and not DFT (69 atoms): 38 s on one shared H100.", "single points on a second search's paths with the learned potential PET-MAD and D3(BJ) (69 atoms): 36 s on 4 vCPUs (AMD EPYC).", "r²SCAN+rVV10 relaxation, with the learned potential PET-MAD choosing the steps, 6 runs (64 to 69 atoms): 169 to 889 s each on 16 vCPUs (AMD EPYC 9755, Intel Xeon, Intel Xeon 6975P-C).", "r²SCAN+rVV10 single point, with a search for lower electronic states, 9 runs (64 to 69 atoms): 705 to 1,719 s each on 16 vCPUs (AMD EPYC, AMD EPYC 9755, Intel Xeon).", "r²SCAN+rVV10 relaxation of a molecule in the DFT code, with the learned potential PET-MAD choosing the steps (5 atoms): 15 s on 8 vCPUs (AMD EPYC).", "r²SCAN+rVV10 single point of a molecule in the DFT code, with a search for lower electronic states (5 atoms): 16 s on 8 vCPUs (AMD EPYC).", "r²SCAN+rVV10 search for saddles and their ends in the DFT code, with the learned potential PET-MAD choosing the steps (69 atoms): 6,545 s on 16 vCPUs (AMD EPYC).", "r²SCAN+rVV10 search for saddles and their ends in the DFT code, with the learned potential PET-MAD choosing the steps (69 atoms): 6,057 s on 32 vCPUs (AMD EPYC).", "r²SCAN+rVV10 single point, with a search for lower electronic states, 3 runs (69 atoms): 337 to 512 s each on 32 vCPUs (AMD EPYC).", "rev-vdW-DF2 single point of a molecule in the DFT code, with a search for lower electronic states (5 atoms): 10 s on 8 vCPUs (AMD EPYC).", "RPBE single point of a molecule in the DFT code, with a search for lower electronic states (5 atoms): 5 s on 8 vCPUs (AMD EPYC).", "rev-vdW-DF2 single point, with a search for lower electronic states (64 atoms): 350 s on 16 vCPUs (AMD EPYC).", "RPBE single point, with a search for lower electronic states (64 atoms): 257 s on 16 vCPUs (AMD EPYC).", "rev-vdW-DF2 single points on 3 structures in the DFT code, with a search for lower electronic states (69 atoms): 654 s on 32 vCPUs (AMD EPYC).", "RPBE single points on 3 structures in the DFT code, with a search for lower electronic states (69 atoms): 468 s on 32 vCPUs (AMD EPYC).", "r²SCAN+rVV10 force constants by finite differences in the DFT code, 3 runs (64 to 69 atoms): 402 to 1,517 s each on 16 vCPUs (AMD EPYC, Intel Xeon).", "r²SCAN+rVV10 force constants by finite differences in the DFT code (5 atoms): 65 s on 8 vCPUs (AMD EPYC).", "r²SCAN+rVV10 force constants by finite differences in the DFT code (69 atoms): 2,604 s on 32 vCPUs (AMD EPYC)."]}